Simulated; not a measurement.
{"series": "H in the O vacancy → the vacancy + H on a nearby anion, in a cell of charge +1, at the vacancy that O249 leaves in a stack of HfO₂/SiO₂ on Si(001), and in stacks of the same bonding, by the high-κ layer's share of Zr", "what_changes": "the high-κ layer's share of Zr", "about": "These values are gathered from the members' own records, and the series may have further members that aren't given here. A pair of members is compared in the methods that have both. The methods disagree on it if two put it in opposite orders, each by more than any stated margin, and it's otherwise too close to tell if one is within that margin. Signs are counted likewise. A percentage is null where the mean size is within the margin. Agreement between methods doesn't show that they're right.", "quantities": [{"quantity": "the barrier from the start, in eV", "methods_and_checks": ["Plane-wave PAW DFT, with waves that fade out about a cutoff of 510 eV and end at 561, the one k-point (¼, ¼, ¼) and 0.01 eV of Gaussian smearing. A learned potential proposed each route, and r²SCAN and HSE06 each relaxed its ends and its elastic band, unless a member's note says otherwise. The other hybrids are single points on HSE06's path, and the other functionals on r²SCAN's. Each member has its own lowest route, so the partner atoms can differ, as well as what the series changes. A route has a start and an end. Each is this route's own local minimum, with the reactants or the products side by side, and their lowest form can lie well under it. Against 10 measured activation energies of H₂'s reaction with dangling bonds and of the H's loss, with zero-point terms, HSE06 was 0.35 eV off on average (16% of their size). That missed our marks, but beat predicting no change between like cases. The others' mean misses were: HISS 0.36 eV (17%), r²SCAN 0.39 eV (18%). At the Si and Ge of a channel, its barriers counted from H₂ in the gas were on average 0.33 eV too low (21%), and its energies to free an H atom 0.48 eV too high (18%). Some of the measured barriers count from H₂ dissolved in the oxide, which could move that first error by 0.1 eV (6%) either way. Those are all in Si, SiGe, SiC or SiO₂, and no other material's, passivant's or step's energy was checked."], "members": [{"member": "0%: a vacancy of O, with Si", "note": "In r²SCAN another route's end, with the products placed otherwise, lies 0.59 eV under this one's, so the barrier from there is that much higher.", "HSE06": 1.86, "HISS": 2.08, "r²SCAN": 1.93}, {"member": "48%: a vacancy of O, with Si", "note": "In r²SCAN another route's end, with the products placed otherwise, lies 0.59 eV under this one's, so the barrier from there is that much higher.", "HSE06": 1.8, "HISS": 2.02, "r²SCAN": 1.86}], "agreement": {"margin": 0.05, "all methods": {"on_each_member's_sign": {"agree": 2, "disagree": 0}, "on_each_pair's_order": {"agree": 1, "disagree": 0}}, "HISS against HSE06": {"on_each_member's_sign": {"agree": 2, "disagree": 0}, "on_each_pair's_order": {"agree": 1, "disagree": 0}, "mean_difference": 0.22, "mean_absolute_difference_as_percent_of_the_mean_size": 12.0, "mean_absolute_difference_in_changes_between_members_as_percent_of_their_mean_size": 0.0}, "r²SCAN against HSE06": {"on_each_member's_sign": {"agree": 2, "disagree": 0}, "on_each_pair's_order": {"agree": 1, "disagree": 0}, "mean_difference": 0.065, "mean_absolute_difference_as_percent_of_the_mean_size": 3.6, "mean_absolute_difference_in_changes_between_members_as_percent_of_their_mean_size": 16.7}}}, {"quantity": "the reverse barrier, in eV", "methods_and_checks": ["Plane-wave PAW DFT, with waves that fade out about a cutoff of 510 eV and end at 561, the one k-point (¼, ¼, ¼) and 0.01 eV of Gaussian smearing. A learned potential proposed each route, and r²SCAN and HSE06 each relaxed its ends and its elastic band, unless a member's note says otherwise. The other hybrids are single points on HSE06's path, and the other functionals on r²SCAN's. Each member has its own lowest route, so the partner atoms can differ, as well as what the series changes. A route has a start and an end. Each is this route's own local minimum, with the reactants or the products side by side, and their lowest form can lie well under it. Against 10 measured activation energies of H₂'s reaction with dangling bonds and of the H's loss, with zero-point terms, HSE06 was 0.35 eV off on average (16% of their size). That missed our marks, but beat predicting no change between like cases. The others' mean misses were: HISS 0.36 eV (17%), r²SCAN 0.39 eV (18%). At the Si and Ge of a channel, its barriers counted from H₂ in the gas were on average 0.33 eV too low (21%), and its energies to free an H atom 0.48 eV too high (18%). Some of the measured barriers count from H₂ dissolved in the oxide, which could move that first error by 0.1 eV (6%) either way. Those are all in Si, SiGe, SiC or SiO₂, and no other material's, passivant's or step's energy was checked."], "members": [{"member": "0%: a vacancy of O, with Si", "note": "In r²SCAN another route's end, with the products placed otherwise, lies 0.59 eV under this one's, so the barrier from there is that much higher.", "HSE06": 0.56, "HISS": 0.61, "r²SCAN": 0.51}, {"member": "48%: a vacancy of O, with Si", "note": "In r²SCAN another route's end, with the products placed otherwise, lies 0.59 eV under this one's, so the barrier from there is that much higher.", "HSE06": 0.52, "HISS": 0.57, "r²SCAN": 0.47}], "agreement": {"margin": 0.05, "all methods": {"on_each_member's_sign": {"agree": 2, "disagree": 0}, "on_each_pair's_order": {"agree": 0, "disagree": 0, "too_close_to_tell": 1}}, "HISS against HSE06": {"on_each_member's_sign": {"agree": 2, "disagree": 0}, "on_each_pair's_order": {"agree": 0, "disagree": 0, "too_close_to_tell": 1}, "mean_difference": 0.05, "mean_absolute_difference_as_percent_of_the_mean_size": 9.3, "mean_absolute_difference_in_changes_between_members_as_percent_of_their_mean_size": null}, "r²SCAN against HSE06": {"on_each_member's_sign": {"agree": 2, "disagree": 0}, "on_each_pair's_order": {"agree": 0, "disagree": 0, "too_close_to_tell": 1}, "mean_difference": -0.05, "mean_absolute_difference_as_percent_of_the_mean_size": 9.3, "mean_absolute_difference_in_changes_between_members_as_percent_of_their_mean_size": null}}}, {"quantity": "the reaction energy, in eV", "methods_and_checks": ["Plane-wave PAW DFT, with waves that fade out about a cutoff of 510 eV and end at 561, the one k-point (¼, ¼, ¼) and 0.01 eV of Gaussian smearing. A learned potential proposed each route, and r²SCAN and HSE06 each relaxed its ends and its elastic band, unless a member's note says otherwise. The other hybrids are single points on HSE06's path, and the other functionals on r²SCAN's. Each member has its own lowest route, so the partner atoms can differ, as well as what the series changes. A route has a start and an end. Each is this route's own local minimum, with the reactants or the products side by side, and their lowest form can lie well under it. Against 10 measured activation energies of H₂'s reaction with dangling bonds and of the H's loss, with zero-point terms, HSE06 was 0.35 eV off on average (16% of their size). That missed our marks, but beat predicting no change between like cases. The others' mean misses were: HISS 0.36 eV (17%), r²SCAN 0.39 eV (18%). At the Si and Ge of a channel, its barriers counted from H₂ in the gas were on average 0.33 eV too low (21%), and its energies to free an H atom 0.48 eV too high (18%). Some of the measured barriers count from H₂ dissolved in the oxide, which could move that first error by 0.1 eV (6%) either way. Those are all in Si, SiGe, SiC or SiO₂, and no other material's, passivant's or step's energy was checked."], "members": [{"member": "0%: a vacancy of O, with Si", "note": "In r²SCAN another route's end, with the products placed otherwise, lies 0.59 eV under this one's, so the barrier from there is that much higher.", "HSE06": 1.31, "HISS": 1.47, "r²SCAN": 1.43}, {"member": "48%: a vacancy of O, with Si", "note": "In r²SCAN another route's end, with the products placed otherwise, lies 0.59 eV under this one's, so the barrier from there is that much higher.", "HSE06": 1.29, "HISS": 1.45, "r²SCAN": 1.4}], "agreement": {"margin": 0.05, "all methods": {"on_each_member's_sign": {"agree": 2, "disagree": 0}, "on_each_pair's_order": {"agree": 0, "disagree": 0, "too_close_to_tell": 1}}, "HISS against HSE06": {"on_each_member's_sign": {"agree": 2, "disagree": 0}, "on_each_pair's_order": {"agree": 0, "disagree": 0, "too_close_to_tell": 1}, "mean_difference": 0.16, "mean_absolute_difference_as_percent_of_the_mean_size": 12.3, "mean_absolute_difference_in_changes_between_members_as_percent_of_their_mean_size": null}, "r²SCAN against HSE06": {"on_each_member's_sign": {"agree": 2, "disagree": 0}, "on_each_pair's_order": {"agree": 0, "disagree": 0, "too_close_to_tell": 1}, "mean_difference": 0.115, "mean_absolute_difference_as_percent_of_the_mean_size": 8.8, "mean_absolute_difference_in_changes_between_members_as_percent_of_their_mean_size": null}}}]}